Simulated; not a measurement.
{"formula": "AgB3O5", "space_group": "Pna2_1", "property": "electric field gradients and quadrupole couplings", "method": {"name": "r²SCAN", "program": "dft", "known_error": "In our tests on 74 crystals, 83 quadrupole couplings of various elements lay typically 10% from the measured ones, and within 25% four times in five, though small ones can be far off."}, "notes": ["The gradients are for atoms at rest. Vzz is the tensor's principal value of largest size. A coupling is the size of eQVzz/h, for the isotope's tabulated quadrupole moment Q (Stone, IAEA, INDC(NDS)-0833, 2021). A site's number counts its element's sites in the structure's order.", "The remaining notes are on the crystal's structure and ground state.", "A crystal with this formula and space group has been made, but this one began from another, predicted structure, and needn't have the same arrangement of atoms.", "r²SCAN puts Cu's and Ag's filled d levels too high, so such a compound's gap is typically 0.8 to 1.5 eV too narrow, and can close."], "structure": {"cell": {"a": 9.129, "b": 7.917, "c": 5.105}, "sites": [["Ag", "4a", 0.0533, 0.0542, 0], ["B", "4a", 0.0143, 0.6437, 0.1378], ["B", "4a", 0.1804, 0.4266, 0.9623], ["B", "4a", 0.1773, 0.7199, 0.7818], ["O", "4a", 0.0783, 0.4909, 0.1567], ["O", "4a", 0.0703, 0.764, 0.965], ["O", "4a", 0.1028, 0.3078, 0.7856], ["O", "4a", 0.1997, 0.8376, 0.5914], ["O", "4a", 0.2428, 0.5662, 0.7997]], "relaxed_in": "r²SCAN", "starting_structure": "a guess, made by putting other elements into another crystal's structure, and relaxing or resizing it with learned potentials"}, "values": {"sites": {"Ag": {"Vzz_1e21_V_per_m2": 7.86, "asymmetry": 0.8}, "B1": {"Vzz_1e21_V_per_m2": 2.53, "asymmetry": 0.3, "Vzz_axis": "at 89° to its shortest bond (to O)", "isotope": "11B", "quadrupole_coupling_size_MHz": 2.48, "highest_NQR_line_MHz": 1.26}, "B2": {"Vzz_1e21_V_per_m2": -0.24, "asymmetry": 0.75, "Vzz_axis": "at 27° to its shortest bond (to O)", "isotope": "11B", "quadrupole_coupling_size_MHz": 0.233, "highest_NQR_line_MHz": 0.127}, "B3": {"Vzz_1e21_V_per_m2": 2.54, "asymmetry": 0.23, "Vzz_axis": "at 86° to its shortest bond (to O)", "isotope": "11B", "quadrupole_coupling_size_MHz": 2.49, "highest_NQR_line_MHz": 1.26}, "O1": {"Vzz_1e21_V_per_m2": 8.75, "asymmetry": 0.28, "isotope": "17O", "quadrupole_coupling_size_MHz": 5.41, "highest_NQR_line_MHz": 1.6}, "O2": {"Vzz_1e21_V_per_m2": 7.12, "asymmetry": 0.58, "isotope": "17O", "quadrupole_coupling_size_MHz": 4.41, "highest_NQR_line_MHz": 1.25}, "O3": {"Vzz_1e21_V_per_m2": 7.69, "asymmetry": 0.69, "isotope": "17O", "quadrupole_coupling_size_MHz": 4.76, "highest_NQR_line_MHz": 1.33}, "O4": {"Vzz_1e21_V_per_m2": 9.99, "asymmetry": 0.74, "isotope": "17O", "quadrupole_coupling_size_MHz": 6.18, "highest_NQR_line_MHz": 1.71}, "O5": {"Vzz_1e21_V_per_m2": 8.32, "asymmetry": 0.58, "isotope": "17O", "quadrupole_coupling_size_MHz": 5.15, "highest_NQR_line_MHz": 1.46}}}, "ground_state": {"method": "r²SCAN", "program": "dft", "energy_above_hull_meV_per_atom": 0, "magnetic_order": "none"}, "notes_on_the_results": {"notes": ["By Löwdin's projections, B1's p orbital along the axis of Vzz holds 0.51 electrons, and the two across it 0.61 each on average; B2's p orbital along the axis of Vzz holds 0.58 electrons, and the two across it 0.57 each on average; B3's p orbital along the axis of Vzz holds 0.50 electrons, and the two across it 0.62 each on average. These counts move charge from anions to cations, so they compare only between sites with like neighbours, and to about 0.03 electron. In our tests an imbalance of under 0.2 electron followed the gradient poorly."]}, "run_times": {"this_property": ["r²SCAN single point with electric field gradients (36 atoms, 108 k-points): 12 s on 16 vCPUs (AMD EPYC).", "r²SCAN single point (36 atoms, 108 k-points): 25 s on 16 vCPUs (AMD EPYC).", "Together these used 9.9 vCPU-minutes."]}}